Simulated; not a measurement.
{"formula": "Y4Mg3Ir", "space_group": "P4/mmm", "property": "magnetic ground state among collinear orders", "method": {"name": "r²SCAN", "program": "dft", "known_error": "On metals with no moment on V to Ni or in an f shell in our tests, it told rightly whether a magnet has a net moment or is an antiferromagnet in 4 of 7, gave moments to 7 of 18 that have no magnetic order, and made weak magnets' moments several times too large. Its competing phases and elements may have used any of our builds. Put on one zero, their energies agreed within 0.13 meV per atom in nine of ten, but about one magnetic run in fifty ended in another state."}, "notes": ["The moments are spins alone, and a site's is that within a sphere whose radius is about 0.4 of its atom's shortest bond.", "A label such as Y1 counts that element's sites, in the structure's order.", "The values with spin–orbit coupling rest on a further run, with no atom moved and the spins started along c. All the others leave it out.", "The polarisation is averaged over about 0.1 eV."], "caution": "Some of these results are doubtful; see the notes after them.", "structure": {"cell": {"a": 3.595, "c": 15.799}, "sites": [["Y", "2g", 0, 0, 0.1312], ["Y", "2g", 0, 0, 0.3997], ["Mg", "1c", 0.5, 0.5, 0], ["Mg", "2h", 0.5, 0.5, 0.2618], ["Ir", "1d", 0.5, 0.5, 0.5]], "relaxed_in": "r²SCAN", "starting_structure": "a calculated one from the Alexandria database"}, "values": {"magnetic_order": "ferromagnetic", "kind_of_order_is_decided_in_this_method": true, "net_moment_μB_per_formula_unit": 0.52, "magnetisation_T": 0.03, "site_moments_μB": {"Y1": 0.12}, "spin_polarisation_at_fermi_level_percent": 19, "with_spin_orbit": {"net_spin_moment_μB_per_formula_unit": 0.43}, "without_it_on_the_same_k_points": {"net_spin_moment_μB_per_formula_unit": 0.43}, "list_of_orders": [{"order": "parallel spins", "energy_meV_per_magnetic_atom": 0}, {"order": "no moments", "energy_meV_per_magnetic_atom": 4.6}]}, "ground_state": {"method": "r²SCAN", "program": "dft", "energy_above_hull_meV_per_atom": 54}, "notes_on_the_results": {"notes": ["By their coarse meshes of k-points, the list's energies can be several meV off.", "DFT often gives a metal weak moments that the real one lacks, so this one's may not be real.", "This is the lowest state found from nine collinear starts. The list's distances and energies, per magnetic atom, are from rougher runs with fewer k-points, on the structure relaxed from parallel spins. With the full k-points, and relaxed only where that promised a gain, the best other state lies 6.0 meV per magnetic atom higher. The atoms that count as magnetic here are half of the Y."]}}